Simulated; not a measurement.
{"formula": "RaV2(P2O7)2", "space_group": "P-1", "property": "refractive index and optical absorption", "method": {"name": "r²SCAN+U by independent particles, moved to HSE06's gap, without excitons, local fields, phonons or spin–orbit coupling", "program": "dft", "known_error": "We have no test on magnets, and in our tests on 54 other crystals with direct gaps over 1.2 eV, it missed the refractive index measured below the gap by 3% on average."}, "notes": ["The onsets share the error of HSE06's gap. In our tests on seven magnetic oxides of Ti or V, HSE06's gap was 0.9 to 2.2 eV wider than the measured one.", "Coordinates of k are in the reciprocal axes of the conventional cell.", "The remaining notes are on the crystal's structure and ground state.", "Nearly all the compounds of Ra from which the hull is built are copies of like elements' compounds, so a missing competing phase is likelier than usual.", "In our tests on oxides, the gap in r²SCAN with a U missed measured ones by 0.5 eV on average, and was about as often too wide as too narrow.", "r²SCAN+U can choose the wrong magnetic order, or give one to a crystal that really has none."], "caution": "Some of these results are doubtful; see the notes after them.", "values": {"refractive_index_at_long_wavelengths": 1.66, "electronic_permittivity": 2.74, "refractive_index_at_589_nm": 1.67, "refractive_index_at_589_nm_by_polarisation": {"at 28° from b": 1.65, "at 25° from c": 1.67, "at 24° from a": 1.7}, "birefringence_at_long_wavelengths": 0.039, "birefringence_at_589_nm": 0.046, "abbe_number": 43, "onset_of_direct_absorption_at_1_per_μm_eV": 3.3, "onset_above_band_gap_eV": 0.09, "onset_of_direct_absorption_at_10_per_μm_eV": 5.42, "direct_absorption_at_589_nm_per_μm": 0, "efficiency_of_an_ideal_solar_cell_0.5_μm_thick_by_direct_absorption_percent": 1.7}, "structure": {"cell": {"a": 6.192, "b": 6.347, "c": 7.982, "alpha": 96.72, "beta": 100.91, "gamma": 105.45}, "sites": [["Ra", "1a", 0, 0, 0], ["V", "2i", 0.3793, 0.6919, 0.2319], ["P", "2i", 0.1863, 0.4719, 0.8102], ["P", "2i", 0.4844, 0.2456, 0.3346], ["O", "2i", 0.0612, 0.6694, 0.2584], ["O", "2i", 0.2233, 0.6429, 0.9709], ["O", "2i", 0.2579, 0.6065, 0.6622], ["O", "2i", 0.3188, 0.3609, 0.2454], ["O", "2i", 0.334, 0.3144, 0.8397], ["O", "2i", 0.4365, 0.021, 0.2215], ["O", "2i", 0.4796, 0.2344, 0.5208]], "relaxed_in": "r²SCAN+U (U = 1 eV on V)", "starting_structure": "a guess, made by putting other elements into another crystal's structure, with its cell estimated from like compounds, by learned potentials and a fit to DFT's volumes"}, "ground_state": {"method": "r²SCAN+U", "program": "dft", "energy_above_hull_meV_per_atom": 0, "magnetic_order": "ferromagnetic", "kind_of_order_is_decided_in_this_method": false}, "notes_on_the_results": {"notes": ["Every transition is moved up by 1.69 eV, which makes the least direct gap 3.26 eV, as in HSE06. The band gap in HSE06 is 3.22 eV, and without phonons nothing is absorbed between the two.", "The transition across r²SCAN+U's least direct gap, at the zone-boundary point k = (0.5, 0, −0.5), is weak: its Kane energy 2|p|²/m is 0.03 eV, as a mean over polarisations. That is summed over the 2 transitions within about 0.03 eV of the lowest. No transition at that point up to 3.0 eV higher has a mean Kane energy of 1 eV.", "Some polarisation reaches 1 per μm at 3.26 eV, and at 3.48 eV all of them do, a spread of 0.21 eV. The first polarisation lies at 26° from c and the last at 37° from a, 84° apart.", "Up to 10 eV, the mean ε₂, smoothed by 0.1 eV, has peaks of 0.22 at 3.6 eV, 0.67 at 5.5 eV and 1.7 at 8.8 eV.", "The shift exceeds the gap that it corrects, so the strength of the absorption near the edge is uncertain. Where that absorption is strong, the index is uncertain too, even at long wavelengths. In a magnet one shift for all transitions is crude, and those within an ion's own shell, which colour many such crystals, are missing.", "The remaining notes are on the crystal's structure and ground state.", "The magnetic order is undecided, since the lowest states are too close to rank with confidence.", "The gap depends on the order: in r²SCAN+U and on the same k-points, another state, with opposed spins and no net moment, has a gap that is 0.18 eV wider."]}, "run_times": {"this_property": ["HSE06 single point with band energies (21 atoms, 30 k-points, bands at 8 k-points, spin-polarised): 47 s on 32 vCPUs (AMD EPYC).", "r²SCAN+U single point with independent-particle optics, 2 runs (21 atoms, 144 k-points, spin-polarised): 84 s (1 k-point for the optics, 46 empty bands) and 27 min (78 empty bands, k·p interpolation between the k-points) on 16 vCPUs (AMD EPYC).", "Together these used 7.9 vCPU-hours."]}}